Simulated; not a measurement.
{"formula": "Zr4PtGa3", "space_group": "Pmm2", "property": "Bader charges", "method": {"name": "r²SCAN, with Bader's analysis of the density", "program": "our DFT code", "known_error": "In our tests on over 100 crystals, our DFT code's and VASP's mean charges of an element differed by 0.01 e in the median, and by about 0.3 e at most, in perchlorates, where our DFT code's match a calculation with all the electrons."}, "notes": ["Sites are numbered by element in the order of the structure's list, and are given only where an element's atoms differ by 0.05 e or more.", "A Bader charge is not an oxidation state: in a salt it's usually smaller, and in an alloy it also counts how the atoms share the space.", "Our own script averages the atoms' charges, and gives any maximum of the density on a bond between two like atoms of a non-metal or metalloid to those atoms.", "Electrons between the atoms, as in an electride, count as an atom's unless the density has a maximum there.", "The values leave out spin–orbit coupling."], "structure": {"cell": {"a": 3.86, "b": 3.887, "c": 10.307}, "sites": [["Zr", "1a", 0, 0, 0], ["Zr", "1b", 0, 0.5, 0.2881], ["Zr", "1c", 0.5, 0, 0.4959], ["Zr", "1d", 0.5, 0.5, 0.7794], ["Pt", "1a", 0, 0, 0.7342], ["Ga", "1b", 0, 0.5, 0.5592], ["Ga", "1c", 0.5, 0, 0.2217], ["Ga", "1d", 0.5, 0.5, 0.0628]], "relaxed_in": "r²SCAN", "starting_structure": "a calculated one from the Alexandria database"}, "values": {"mean_charges_e": {"Zr": 1.47, "Pt": -2.12, "Ga": -1.26}, "charges_of_unlike_sites_e": {"Zr1": 1.5, "Zr2": 1.34, "Zr3": 1.37, "Zr4": 1.7, "Ga1": -1.12, "Ga2": -1.33, "Ga3": -1.33}, "mean_basin_volumes_Å3": {"Zr": 15.7, "Pt": 26.9, "Ga": 21.6}}, "ground_state": {"method": "r²SCAN", "program": "our DFT code", "energy_above_hull_meV_per_atom": 47, "magnetic_order": "none"}, "run_times": {"this_property": ["Our DFT code, r²SCAN single point with Bader charges (8 atoms, 616 k-points): 45 s on 4 vCPUs (AMD EPYC)."]}}